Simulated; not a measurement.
{"formula": "MnSe", "space_group": "P6_3/mmc", "property": "orbital make-up of the electronic states", "method": {"name": "r²SCAN, with Löwdin's projections of the states", "program": "our DFT code", "known_error": "In our tests on 61 crystals, our DFT code and VASP agreed within 0.05 eV on a centre and 1 point on a share nine times in ten, but another choice of orbitals often changes a share by 10 to 60% of itself, and typically moves a centre by 0.1 eV, or by 0.3 for an early metal's d and 0.7 for a metal's p."}, "notes": ["Our DFT code projects the states on free atoms' orbitals, made orthogonal by Löwdin's method, and our own script averages over energy, so counts and shares are approximate.", "A shell's centre is the mean energy of the middle 80% of its filled states, over all its element's atoms, and its marks are the means around their 10% and 90% points. Its count includes its share of the bonds, so a formally empty shell has one too.", "Energies are from the valence-band top, and states are counted down to −12 eV, or −17 for Se 4p. A shell may have gaps between its marks, so its centre is a mean and needn't be a level. Weight in a distant band can pull a mark far out, and the centre too.", "The shares of the highest filled and the lowest empty state are means over any states that are degenerate with them. Those within 0.3 eV can differ, since a flatter band nearby can outweigh that state.", "The rest of the states lies in shells that aren't named, such as most elements' outer s, or in no orbital, as between the atoms. Most metals' empty p shells aren't projected on, so their neighbours' counts and shares take in part of that weight.", "These states are calculated without spin–orbit coupling, which would split Se 4p.", "The remaining notes are on the crystal's structure and ground state.", "A real form can lie above another if it is made at high pressure or temperature. DFT can also misrank two forms, as r²SCAN puts rutile above anatase, and hcp Co above bcc.", "The competing phase MnSe in space group F-43m has its ions in tetrahedra, and isn't the usual form, which is rock salt.", "r²SCAN can choose the wrong magnetic order, or give one to a crystal that really has none."], "caution": "The crystal's structure or ground state is in some doubt; see the notes after the results.", "structure": {"cell": {"a": 3.812, "c": 6.272}, "sites": [["Mn", "2a", 0, 0, 0], ["Se", "2c", "1/3", "2/3", 0.25]], "relaxed_in": "r²SCAN", "starting_structure": "a calculated one from the Materials Project"}, "values": {"filled_shells": {"Mn 3d": {"electrons_per_atom": 5.4, "centre_eV": -3.21, "lower_mark_eV": -4.5, "upper_mark_eV": -1.3}, "Se 4p": {"electrons_per_atom": 5.0, "centre_eV": -3.42, "lower_mark_eV": -5.5, "upper_mark_eV": -1.0}}, "shares_within_0.3_eV_of_the_valence_band_top_percent": {"Se 4p": 72, "Mn 3d": 26, "the rest": 2}, "shares_within_0.3_eV_of_the_conduction_band_bottom_percent": {"Mn 3d": 76, "Se 4p": 5, "the rest": 19}, "shares_of_the_highest_filled_state_percent": {"Se 4p": 77, "Mn 3d": 22, "the rest": 1}, "shares_of_the_lowest_empty_state_percent": {"Mn 3d": 82, "Se 4p": 1, "the rest": 16}}, "ground_state": {"method": "r²SCAN", "program": "our DFT code", "energy_above_hull_meV_per_atom": 14, "magnetic_order": "antiferromagnetic"}, "notes_on_the_results": {"notes": ["The remaining notes are on the crystal's structure and ground state.", "The crystal lies 14 meV per atom above another structure of this formula, a measured one (COD 1010117) in space group F-43m.", "Without a U, the gap in r²SCAN of a compound with moments on an open d shell can be several times too narrow."]}, "run_times": {"this_property": ["Our DFT code, r²SCAN single point with density of states (4 atoms, 256 k-points, 2,601-point k-mesh for the density of states, spin-polarised): 11 s on 16 vCPUs (AMD EPYC)."]}}